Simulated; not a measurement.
{"formula": "K2Tl3InCl6", "space_group": "C2/m", "property": "Bader charges", "method": {"name": "r²SCAN+rVV10, with Bader's analysis of the density", "program": "our DFT code", "known_error": "In our tests on over 100 crystals, our DFT code's and VASP's mean charges of an element differed by 0.01 e in the median, and by about 0.3 e at most, in perchlorates, where our DFT code's match a calculation with all the electrons."}, "notes": ["A Bader charge is not an oxidation state: in a salt it's usually smaller, and in an alloy it also counts how the atoms share the space.", "Our own script averages the atoms' charges, and gives any maximum of the density on a bond between two like atoms of a non-metal or metalloid to those atoms.", "The values leave out spin–orbit coupling.", "The remaining notes are on the crystal's structure and ground state.", "Without spin–orbit coupling, the gap in r²SCAN+rVV10 of a halide of Tl or Pb is typically about 10% too narrow.", "With spin–orbit coupling a gap in r²SCAN+rVV10 is usually too narrow, so it needn't be nearer the real one than the gap without."], "values": {"mean_charges_e": {"K": 0.85, "Tl": 0.72, "In": 0.78, "Cl": -0.77}, "mean_basin_volumes_Å3": {"K": 21.0, "Tl": 32.4, "In": 30.8, "Cl": 34.6}}, "structure": {"cell": {"a": 19.467, "b": 4.437, "c": 8.98, "beta": 103.28}, "sites": [["K", "4i", 0.3324, 0, 0.1647], ["Tl", "2a", 0, 0, 0], ["Tl", "4i", 0.3346, 0, 0.6662], ["In", "2c", 0, 0, 0.5], ["Cl", "4i", 0.1681, 0, 0.5936], ["Cl", "4i", 0.1688, 0, 0.0795], ["Cl", "4i", 0.495, 0, 0.2494]], "relaxed_in": "r²SCAN+rVV10", "starting_structure": "a calculated one from the Alexandria database"}, "ground_state": {"method": "r²SCAN+rVV10", "program": "our DFT code", "energy_above_hull_meV_per_atom": 46, "magnetic_order": "none"}, "run_times": {"this_property": ["Our DFT code, r²SCAN+rVV10 single point with Bader charges (12 atoms, 120 k-points): 16 s on 16 vCPUs (Intel Xeon)."]}}